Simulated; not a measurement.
{"series": "Permittivity and gap: a (hkl) superlattice of perovskite BaTiO₃ and BaSnO₃, with 3 and 1 planes of cations in turn, stress-free", "what_changes": "the layers' plane", "about": "These values are gathered from the members' own records, and the series may have further members that aren't given here. A pair of members is compared in the methods that have both. The methods disagree on it if two put it in opposite orders, each by more than any stated margin, and it's otherwise too close to tell if one is within that margin. Signs are counted likewise. A percentage is null where the mean size is within the margin. Agreement between methods doesn't show that they're right.", "quantities": [{"quantity": "1000 over the static permittivity normal to the layers", "methods_and_checks": ["DFT in VASP at 0 K, in small ordered cells, from structures that the learned potential PET-MAD proposed. Each functional has its own relaxations. A ferroelectric cell's permittivity is that of one frozen domain. So a dopant or strain that makes it more polar can lower it here, and yet raise it at room temperature, by bringing the Curie point nearer. No such permittivity has a check against measurements. Of the checks against measurements that bear on such cells, r²SCAN+rVV10 passed 2 and missed 2, as the members' records say. None was of a superlattice."], "members": [{"member": "(001)", "note": "By formal charges, its ions' shifts give a polarisation in µC/cm² of 20 in r²SCAN+rVV10, 20.3 in PBEsol and 16.9 in the LDA. Its own record lists a doubt.", "r²SCAN+rVV10": 20.5, "PBEsol": 18.6, "LDA": 19.5}, {"member": "(110)", "note": "By formal charges, its ions' shifts give a polarisation in µC/cm² of 17.6 in r²SCAN+rVV10, 17.9 in PBEsol and 15 in the LDA. Its own record lists a doubt.", "r²SCAN+rVV10": 15.1, "PBEsol": 13.8, "LDA": 16.3}, {"member": "(111)", "note": "By formal charges, its ions' shifts give a polarisation in µC/cm² of 10.5 in r²SCAN+rVV10, 9.8 in PBEsol and 0 in the LDA. Its own record lists a doubt.", "r²SCAN+rVV10": 8.6, "PBEsol": 8.2, "LDA": 12.4}], "agreement": {"margin": 0.4, "all methods": {"on_each_member's_sign": {"agree": 3, "disagree": 0}, "on_each_pair's_order": {"agree": 3, "disagree": 0}}, "PBEsol against r²SCAN+rVV10": {"on_each_member's_sign": {"agree": 3, "disagree": 0}, "on_each_pair's_order": {"agree": 3, "disagree": 0}, "mean_difference": -1.2, "mean_absolute_difference_as_percent_of_the_mean_size": 8.1, "mean_absolute_difference_in_changes_between_members_as_percent_of_their_mean_size": 12.6}, "LDA against r²SCAN+rVV10": {"on_each_member's_sign": {"agree": 3, "disagree": 0}, "on_each_pair's_order": {"agree": 3, "disagree": 0}, "mean_difference": 1.33, "mean_absolute_difference_as_percent_of_the_mean_size": 13.6, "mean_absolute_difference_in_changes_between_members_as_percent_of_their_mean_size": 40.3}}}, {"quantity": "1000 over the mean static permittivity", "methods_and_checks": ["DFT in VASP at 0 K, in small ordered cells, from structures that the learned potential PET-MAD proposed. Each functional has its own relaxations. A ferroelectric cell's permittivity is that of one frozen domain. So a dopant or strain that makes it more polar can lower it here, and yet raise it at room temperature, by bringing the Curie point nearer. No such permittivity has a check against measurements. Of the checks against measurements that bear on such cells, r²SCAN+rVV10 passed 2 and missed 2, as the members' records say. None was of a superlattice."], "members": [{"member": "(001)", "note": "By formal charges, its ions' shifts give a polarisation in µC/cm² of 20 in r²SCAN+rVV10, 20.3 in PBEsol and 16.9 in the LDA. Its own record lists a doubt.", "r²SCAN+rVV10": 29.5, "PBEsol": 26.7, "LDA": 24.2}, {"member": "(110)", "note": "By formal charges, its ions' shifts give a polarisation in µC/cm² of 17.6 in r²SCAN+rVV10, 17.9 in PBEsol and 15 in the LDA. Its own record lists a doubt.", "r²SCAN+rVV10": 11.0, "PBEsol": 11.0, "LDA": 15.0}, {"member": "(111)", "note": "By formal charges, its ions' shifts give a polarisation in µC/cm² of 10.5 in r²SCAN+rVV10, 9.8 in PBEsol and 0 in the LDA. Its own record lists a doubt.", "r²SCAN+rVV10": 3.6, "PBEsol": 3.2, "LDA": 1.6}], "agreement": {"margin": 0.4, "all methods": {"on_each_member's_sign": {"agree": 3, "disagree": 0}, "on_each_pair's_order": {"agree": 3, "disagree": 0}}, "PBEsol against r²SCAN+rVV10": {"on_each_member's_sign": {"agree": 3, "disagree": 0}, "on_each_pair's_order": {"agree": 3, "disagree": 0}, "mean_difference": -1.07, "mean_absolute_difference_as_percent_of_the_mean_size": 7.3, "mean_absolute_difference_in_changes_between_members_as_percent_of_their_mean_size": 10.8}, "LDA against r²SCAN+rVV10": {"on_each_member's_sign": {"agree": 3, "disagree": 0}, "on_each_pair's_order": {"agree": 3, "disagree": 0}, "mean_difference": -1.1, "mean_absolute_difference_as_percent_of_the_mean_size": 25.6, "mean_absolute_difference_in_changes_between_members_as_percent_of_their_mean_size": 35.9}}}, {"quantity": "the permittivity between fields of ±1 MV/cm normal to the layers", "methods_and_checks": ["DFT in VASP at 0 K, in small ordered cells, from structures that the learned potential PET-MAD proposed. Each functional has its own relaxations. Of the checks against measurements that bear on such cells, r²SCAN+rVV10 passed none and missed 1, as the members' records say. None was of a superlattice."], "members": [{"member": "(001)", "note": "Its own record lists a doubt.", "r²SCAN+rVV10": 48.2, "PBEsol": 53.1, "LDA": 50.8}, {"member": "(110)", "note": "Its own record lists a doubt.", "r²SCAN+rVV10": 64.6, "PBEsol": 70.8, "LDA": 60.5}, {"member": "(111)", "note": "Its own record lists a doubt.", "r²SCAN+rVV10": 75.6, "PBEsol": 83.5, "LDA": 78.8}], "agreement": {"margin": 2.3, "all methods": {"on_each_member's_sign": {"agree": 3, "disagree": 0}, "on_each_pair's_order": {"agree": 3, "disagree": 0}}, "PBEsol against r²SCAN+rVV10": {"on_each_member's_sign": {"agree": 3, "disagree": 0}, "on_each_pair's_order": {"agree": 3, "disagree": 0}, "mean_difference": 6.33, "mean_absolute_difference_as_percent_of_the_mean_size": 10.1, "mean_absolute_difference_in_changes_between_members_as_percent_of_their_mean_size": 10.9}, "LDA against r²SCAN+rVV10": {"on_each_member's_sign": {"agree": 3, "disagree": 0}, "on_each_pair's_order": {"agree": 3, "disagree": 0}, "mean_difference": 0.567, "mean_absolute_difference_as_percent_of_the_mean_size": 5.3, "mean_absolute_difference_in_changes_between_members_as_percent_of_their_mean_size": 26.6}}}, {"quantity": "the gap, in eV", "methods_and_checks": ["DFT in VASP at 0 K, in small ordered cells, from structures that the learned potential PET-MAD proposed. Each functional has its own relaxations, but for the hybrids and any G₀W₀, which are on the r²SCAN+rVV10 structures. Of the checks against measurements that bear on such cells, HSE06 passed 1 and missed none, as the members' records say. None was of a superlattice."], "members": [{"member": "(001)", "note": "Its own record lists a doubt.", "r²SCAN+rVV10": 2.74, "PBEsol": 2.26, "LDA": 2.33, "HSE06": 3.83, "dielectric-dependent hybrid": 3.94}, {"member": "(110)", "note": "Its own record lists a doubt.", "r²SCAN+rVV10": 2.67, "PBEsol": 2.29, "LDA": 2.31, "HSE06": 3.84, "dielectric-dependent hybrid": 3.93}, {"member": "(111)", "note": "Its own record lists a doubt.", "r²SCAN+rVV10": 2.76, "PBEsol": 2.38, "LDA": 2.31, "HSE06": 3.92, "dielectric-dependent hybrid": 3.95}], "agreement": {"margin": 0.02, "all methods": {"on_each_member's_sign": {"agree": 3, "disagree": 0}, "on_each_pair's_order": {"agree": 0, "disagree": 1, "too_close_to_tell": 2}}, "PBEsol against r²SCAN+rVV10": {"on_each_member's_sign": {"agree": 3, "disagree": 0}, "on_each_pair's_order": {"agree": 1, "disagree": 1, "too_close_to_tell": 1}, "mean_difference": -0.413, "mean_absolute_difference_as_percent_of_the_mean_size": 15.2, "mean_absolute_difference_in_changes_between_members_as_percent_of_their_mean_size": 111.1}, "LDA against r²SCAN+rVV10": {"on_each_member's_sign": {"agree": 3, "disagree": 0}, "on_each_pair's_order": {"agree": 0, "disagree": 0, "too_close_to_tell": 3}, "mean_difference": -0.407, "mean_absolute_difference_as_percent_of_the_mean_size": 14.9, "mean_absolute_difference_in_changes_between_members_as_percent_of_their_mean_size": 100.0}, "HSE06 against r²SCAN+rVV10": {"on_each_member's_sign": {"agree": 3, "disagree": 0}, "on_each_pair's_order": {"agree": 1, "disagree": 0, "too_close_to_tell": 2}, "mean_difference": 1.14, "mean_absolute_difference_as_percent_of_the_mean_size": 41.9, "mean_absolute_difference_in_changes_between_members_as_percent_of_their_mean_size": 88.9}, "dielectric-dependent hybrid against r²SCAN+rVV10": {"on_each_member's_sign": {"agree": 3, "disagree": 0}, "on_each_pair's_order": {"agree": 0, "disagree": 0, "too_close_to_tell": 3}, "mean_difference": 1.22, "mean_absolute_difference_as_percent_of_the_mean_size": 44.7, "mean_absolute_difference_in_changes_between_members_as_percent_of_their_mean_size": 77.8}}}]}